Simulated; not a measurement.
{"formula": "K3NaFeCl6", "space_group": "C2/m", "property": "a calculation that gave no result", "of": {"calculation": "the dielectric response"}, "method": {"name": "the dielectric response, for the crystal as relaxed in r²SCAN+U+rVV10 (U = 2.5 eV on Fe)", "program": "dft"}, "notes": ["Perturbation theory here doesn't take r²SCAN+U+rVV10 with spin. So this calculation moves atoms for the vibrations and the Born charges, and takes the electronic permittivity from HSE06, or failing that from PBEsol. It also repeats the whole in PBEsol, for comparison.", "The remaining notes are on the crystal's structure and ground state.", "In our tests on five chlorides and bromides, the gap in r²SCAN with a U was up to 1.5 eV too narrow.", "r²SCAN+U+rVV10 can choose the wrong magnetic order, or give one to a crystal that really has none.", "With a U, an order of the d orbitals can distort a crystal far more than it really does."], "structure": {"cell": {"a": 8.601, "b": 12.633, "c": 6.71, "beta": 121.99}, "sites": [["K", "2a", 0, 0, 0], ["K", "4f", 0.25, 0.25, 0.5], ["Na", "2b", 0, 0.5, 0], ["Fe", "2d", 0, 0.5, 0.5], ["Cl", "4i", 0.2214, 0, 0.5359], ["Cl", "8j", 0.1387, 0.3608, 0.8123]], "relaxed_in": "r²SCAN+U+rVV10 (U = 2.5 eV on Fe)", "starting_structure": "a calculated one from the Materials Project"}, "ground_state": {"method": "r²SCAN+U+rVV10", "program": "dft", "energy_above_hull_meV_per_atom": 70, "magnetic_order": "antiferromagnetic"}, "notes_on_the_results": {"notes": ["It was stopped before it finished.", "The remaining notes are on the crystal's structure and ground state.", "The crystal's relaxation began in space group R-3m with 11 atoms in the primitive cell, and didn't keep that symmetry.", "The crystal lies 70 meV per atom above another structure of this formula, one from the Materials Project in space group C2/c."]}, "run_times": {"this_calculation": ["r²SCAN+U+rVV10 finite-difference Γ-point phonons with their ground state, unfinished (22 atoms, 18 k-points, spin-polarised): 5.0 h on 16 vCPUs (Intel Xeon)."]}}